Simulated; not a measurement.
{"formula": "Na5TlSn3", "space_group": "P2_1/c", "property": "band gap", "method": {"name": "HSE06, without phonons or spin–orbit coupling, but for the values that name the coupling", "program": "dft", "known_error": "In our tests on 27 semiconductors to which it gave under 1 eV, HSE06 missed the measured gap by 0.2 eV on average."}, "notes": ["HSE06's band edges were sought on its k-mesh, at points where the ground state's bands lie at or near their edges, and where its own levels pointed to a narrower gap. So a place that symmetry doesn't fix is usually taken from those bands, and is only rough.", "The change that spin–orbit coupling makes to the gap is from HSE06 made self-consistent with it.", "Coordinates of k are in the reciprocal axes of the conventional cell."], "caution": "The crystal's structure or ground state is in some doubt; see the notes after the results.", "structure": {"cell": {"a": 7.251, "b": 13.686, "c": 11.357, "beta": 105.07}, "sites": [["Na", "4e", 0.0428, 0.088, 0.3451], ["Na", "4e", 0.0685, 0.1919, 0.0302], ["Na", "4e", 0.3386, 0.5544, 0.6595], ["Na", "4e", 0.38, 0.6096, 0.0259], ["Na", "4e", 0.4369, 0.6852, 0.3723], ["Tl", "4e", 0.223, 0.024, 0.8868], ["Sn", "4e", 0.0572, 0.6685, 0.7836], ["Sn", "4e", 0.2683, 0.0884, 0.6315], ["Sn", "4e", 0.3402, 0.2338, 0.825]], "relaxed_in": "r²SCAN", "starting_structure": "a calculated one from the Materials Project"}, "values": {"band_gap_eV": 0.47, "gap_type": "indirect", "valence_top_at": "near k = (0.16, 0, −0.54)", "conduction_bottom_at": "Γ", "least_direct_gap_eV": 0.58, "least_direct_gap_at": "near k = (0.08, 0, −0.49)", "band_gap_with_spin_orbit_eV": 0.46, "least_direct_gap_with_spin_orbit_eV": 0.57}, "ground_state": {"method": "r²SCAN", "program": "dft", "energy_above_hull_meV_per_atom": 0, "band_gap_eV": 0.45, "band_gap_with_spin_orbit_eV": 0.44, "magnetic_order": "none"}, "notes_on_the_results": {"notes": ["The coupling changes the ground state's gap by at most a third, and on average narrows its direct gaps by under a third of the least one, so the bands are taken not to be inverted by it.", "The remaining notes are on the crystal's structure and ground state.", "The ground state's band edges weren't searched for again with spin–orbit coupling, so its gap with that may be too wide."]}, "run_times": {"this_property": ["HSE06 single point with band energies, 2 runs (36 atoms, bands at 12 k-points): 78 s (6 k-points) and 1.9 min (12 k-points) on 32 vCPUs (AMD EPYC).", "HSE06+SOC single point with band energies (36 atoms, 12 k-points, bands at 2 k-points): 5.3 min on 32 vCPUs (AMD EPYC).", "Together these used 4.6 vCPU-hours."]}}